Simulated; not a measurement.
{"formula": "LaYInGa", "space_group": "F-43m", "property": "orbital make-up of the electronic states", "method": {"name": "r²SCAN, with Löwdin's projections of the states", "program": "our DFT code", "known_error": "In our tests on 61 crystals, our DFT code and VASP agreed within 0.05 eV on a centre and 1 point on a share nine times in ten, but another choice of orbitals often changes a share by 10 to 60% of itself, and typically moves a centre by 0.1 eV, or by 0.3 for an early metal's d and 0.7 for a metal's p."}, "notes": ["Our DFT code projects the states on free atoms' orbitals, made orthogonal by Löwdin's method, and our own script averages over energy, so counts and shares are approximate.", "A shell's centre is the mean energy of the middle 80% of its filled states, over all its element's atoms, and its marks are the means around their 10% and 90% points. Its count includes its share of the bonds, so a formally empty shell has one too.", "Energies are from the Fermi level, and states are counted down to −12 eV, or −17 for La 5d, Y 4d, In 5s, In 5p, Ga 4s and Ga 4p. A shell may have gaps between its marks, so its centre is a mean and needn't be a level. Weight in a distant band can pull a mark far out, and the centre too.", "Densities of states are of both spins, and are converged to about 5%, except beside narrow peaks and in dips. Those at the Fermi level are averaged over about 0.1 eV, so beside a steep edge they take in its tail.", "The rest of the states lies in shells that aren't named, such as most elements' outer s, or in no orbital, as between the atoms. Most metals' empty p shells aren't projected on, so their neighbours' counts and shares take in part of that weight.", "The d shells of La and Y are wide enough to take in part of the neighbours' states, so their weight in the filled states and at the Fermi level can be too high.", "The f shell of La is empty in the free atom, so its count is mixed in from other states, and its weight in the filled states and at the Fermi level depends much on the projection.", "These states are calculated without spin–orbit coupling, which would split In 5p."], "structure": {"cell": {"a": 7.548}, "sites": [["La", "4a", 0, 0, 0], ["Y", "4b", 0.5, 0.5, 0.5], ["In", "4c", 0.25, 0.25, 0.25], ["Ga", "4d", 0.75, 0.75, 0.75]], "relaxed_in": "r²SCAN", "starting_structure": "a calculated one from the Alexandria database"}, "values": {"filled_shells": {"La 5d": {"electrons_per_atom": 2.4, "centre_eV": -2.13, "lower_mark_eV": -5.8, "upper_mark_eV": -0.3}, "La 4f": {"electrons_per_atom": 0.2, "centre_eV": -1.06, "lower_mark_eV": -3.2, "upper_mark_eV": -0.2}, "Y 4d": {"electrons_per_atom": 1.9, "centre_eV": -1.84, "lower_mark_eV": -5.7, "upper_mark_eV": -0.3}, "In 5s": {"electrons_per_atom": 1.2, "centre_eV": -5.62, "lower_mark_eV": -6.8, "upper_mark_eV": -3.6}, "In 5p": {"electrons_per_atom": 2.0, "centre_eV": -1.75, "lower_mark_eV": -4.3, "upper_mark_eV": -0.5}, "Ga 4s": {"electrons_per_atom": 1.3, "centre_eV": -6.04, "lower_mark_eV": -7.0, "upper_mark_eV": -3.5}, "Ga 4p": {"electrons_per_atom": 2.0, "centre_eV": -1.74, "lower_mark_eV": -4.1, "upper_mark_eV": -0.5}}, "states_at_the_fermi_level_per_eV_per_atom": 0.45, "mean_states_per_eV_per_atom_in_ranges_from_the_fermi_level": {"−1.5 to 0 eV": 0.66, "−0.3 to 0 eV": 0.54, "0 to 0.3 eV": 0.4, "0 to 1.5 eV": 1.02}, "shares_at_the_fermi_level_percent": {"Y 4d": 31, "La 5d": 28, "In 5p": 14, "Ga 4p": 13, "La 4f": 5, "Ga 4s": 3, "In 5s": 2, "the rest": 4}, "states_at_the_fermi_level_per_eV_per_atom_of_its_element": {"La 5d": 0.51, "La 4f": 0.091, "Y 4d": 0.56, "In 5s": 0.041, "In 5p": 0.25, "Ga 4s": 0.054, "Ga 4p": 0.23}}, "ground_state": {"method": "r²SCAN", "program": "our DFT code", "energy_above_hull_meV_per_atom": 113, "magnetic_order": "none"}, "notes_on_the_results": {"notes": ["Within 1.5 eV of the Fermi level the density of states, per eV and atom and averaged over about 0.1 eV, is highest (2.23) at +0.95 eV. It stays above half of that from +0.68 to +1.23 eV. Within 1.5 eV of the Fermi level it is lowest (0.33) at +0.35 eV."]}, "run_times": {"this_property": ["Our DFT code, r²SCAN single point with density of states (4 atoms, 8×8×8 k-mesh, 15×15×15 k-mesh for the density of states): 11 s on 4 vCPUs (AMD EPYC)."]}}